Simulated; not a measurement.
{"compound": "Mo(C7H7O2)(allyl)(CO)2", "formula": "C12H12MoO4", "g_per_mol": 316.2, "ligands_with_charges_guessed_from_their_bond_lengths": {"C7H7O2": "COC([O-])=C1C=CC=C1, bound by 5 C", "allyl": "C=C[CH2-], bound by 3 C", "CO": "[C-]#[O+], bound by 1 C"}, "crystal": "The start is a measured structure (at 293 K, Honzíček et al., 2009, doi:10.1021/om9001022; COD 4069245). As it's used here, it's in C2/c and is made of molecules, with 4 C12H12MoO4 in a primitive cell.", "method": "Plane-wave PAW DFT in VASP 6.6.1, at 520 eV, without spin–orbit coupling. rev-vdW-DF2 relaxed the crystal, with its cell and in its starting symmetry unless a mode at Γ proved clearly unstable, and the free molecule. r²SCAN-D4, r²SCAN+rVV10 and, in all but the dearest crystals, PBE0-D4 are single points on those structures. The compound is taken to stay this crystal and to evaporate whole: melting, other crystal forms, the loss of a ligand and decomposition weren't calculated, so a value doesn't show that it can be sublimed. Each molecule is in a cube that keeps it over 9 Å from its images, with a dipole correction. The crystal's k-mesh is 2×2×2 for its energies, in a primitive cell of 10.4×10.4×13.0 Å, and repeats over at least 10.5 Å for its relaxation. PBE0's exact exchange is cut off at 7 Å in both phases. No larger or smaller molecule was tried in the vapour. Its vibrations weren't calculated, so it has no vapour pressure, and the crystal's stability is untested.", "known_errors": ["In a check against measurements, rev-vdW-DF2 met our marks for enthalpies and temperatures, but missed our mark for changes between like compounds. They're mostly halides, carbonyls, cyclopentadienyls and β-diketonates, with no amide or alkoxide. Some vibrations, single points and gases' shapes were redone after its first scores.", "On 69 measured crystals the enthalpy's mean error was 13% in rev-vdW-DF2, 13% in r²SCAN-D4, 19% in r²SCAN+rVV10 and 11% in PBE0-D4, with biases of +8%, +3%, +17% and +3%. Part of that is the measurements', as two of one compound differ by 13% on average, in the 39 that have several. In rev-vdW-DF2 the change between 92 like pairs was off by 14 kJ/mol (81% of its mean size), with the right sign in 40 of the 53 changes of 10 kJ/mol or more.", "On 29, the kelvins at which a measured pressure is reached were off by 8%, 12%, 8% and 12%, in that order of methods, and the pressures by a mean 1.0, 1.6, 1.0 and 1.7 powers of ten. For the 16 metal-organics, hypothetical packings included, log10 of the calculated pressure over the measured one averaged +1.2, +1.9, +0.1 and +2.4, and 9 M(acac)3's entropies of sublimation were 12 to 20% too high, which r²SCAN+rVV10's high enthalpies offset.", "Hypothetical packings were off by 24% in 25 enthalpies and 15% in 6 temperatures, in rev-vdW-DF2. The worst temperature, ZrBr4's, was off by -44%.", "A second DFT program, our DFT code, repeated 44 early crystals' static energies on the same structures. It differed by a mean 1.5% in r²SCAN+rVV10, but was always lower in rev-vdW-DF2: by 4 to 7% for compounds with carbon, and by up to 18% for halides.", "In small crystals, 680 eV (six tested) or finer grids (five) moved the static energies by 0.6% at most. Another 3 Å on the least vacuum and the mesh's least repeat (eleven) moved them by up to 0.3%, or 2% in SbI3. A larger cell for the vibrations moved six crystals' entropies by up to 1.6%, and their lowest optical modes by up to 7%, but in 39 whose first cell had forces of over 0.04 eV/Å it moved the entropy by up to 6%, and in 17 of those a low mode by 10 to 58%. ", "For a random 30 early molecules of over 35 atoms, a longer search of the gas's shapes, from another seed, gained at most 0.6 kJ/mol (0.3% of the static energy). "], "spin": {"net_unpaired_electrons": "0", "about": "No other spin of the crystal's own molecule was calculated."}, "sublimation": [{"change": "Mo(C7H7O2)(allyl)(CO)2, crystal → Mo(C7H7O2)(allyl)(CO)2, gas", "static_energy_kJ_per_mol": {"rev-vdW-DF2": 119.0, "r²SCAN-D4": 110.5, "r²SCAN+rVV10": 126.0, "PBE0-D4": 106.5, "range": "19.5 kJ/mol, 17% of their mean size"}, "enthalpy_at_298_K_kJ_per_mol_guessed_as_2RT_less": {"rev-vdW-DF2": 114.1, "r²SCAN-D4": 105.6, "r²SCAN+rVV10": 121.1, "PBE0-D4": 101.6, "range": "19.5 kJ/mol, 18% of their mean size"}}], "parts_of_the_first_static_energy_kJ_per_mol": {"parting_the_rigid_molecules_in_rev-vdW-DF2": 130.8, "their_relaxing_in_the_gas_in_rev-vdW-DF2": -11.8, "the_D4_term_of_r²SCAN-D4": 59.3, "the_D4_term_of_PBE0-D4": 99.5}, "in_rev-vdW-DF2": {"mean_bonds_Å": {"measured": {"Mo–C": 2.257}, "relaxed_crystal": {"Mo–C": 2.262}, "gas": {"Mo–C": 2.263}}, "crystal": {"density_g_per_cm3": 1.78, "short_contacts_between_molecules_Å": {"C···H": 2.72, "C···C": 3.3, "O···C": 3.04}, "space_group": "C2/c", "hall_symbol": "-C 2yc", "cell_Å_and_degrees": [16.948, 12.106, 13.758, 90.0, 123.285, 90.0], "fractional_sites": "Mo 0.6630 0.6570 0.6473; O 0.5368 0.6607 0.3764; O 0.2295 0.3720 0.5884; O 0.9064 0.2930 0.5124; O 0.0155 0.4130 0.6471; C 0.5860 0.6561 0.4784; C 0.2053 0.2905 0.6123; C 0.9836 0.3106 0.6024; C 0.9487 0.5016 0.5862; C 0.7140 0.5008 0.5956; C 0.8250 0.6453 0.7211; C 0.7833 0.5403 0.7083; C 0.1120 0.0524 0.7529; C 0.1781 0.1333 0.8308; C 0.5341 0.6080 0.6580; C 0.1414 0.2396 0.7850; C 0.0514 0.2248 0.6771; H 0.4256 0.0035 0.4944; H 0.8871 0.4903 0.5920; H 0.9863 0.5778 0.6307; H 0.7191 0.5220 0.5221; H 0.6774 0.4233 0.5876; H 0.8703 0.6802 0.8083; H 0.8392 0.6736 0.6566; H 0.7956 0.4967 0.7850; H 0.1197 0.9632 0.7640; H 0.2465 0.1175 0.9104; H 0.4709 0.5703 0.5852; H 0.1739 0.3184 0.8250"}, "gas": {"Mo(C7H7O2)(allyl)(CO)2": {"search": "The learned potential OrbMol-v2 relaxed 72 shaken starts, with any groups turned, and no other isomer tried. DFT relaxed the shape that it has in the crystal's start, and the potential's lowest. The second ended lower, by 5.5 kJ/mol. One ring was then turned halfway to its next atom and it was relaxed again, which gained under 0.3 kJ/mol, if anything.", "ligand_atoms_at_bonding_distance": "Mo has 10 C", "dipole_D": 3.49, "structure_Å": "Mo -0.390 -0.326 0.532; O -1.118 2.165 2.266; O -2.120 -1.717 2.719; O 2.452 0.016 -2.269; O 1.358 2.015 -2.290; C -0.830 1.225 1.626; C -1.451 -1.191 1.910; C 1.423 0.667 -2.134; C 2.615 2.650 -2.624; C 1.589 0.515 1.447; C 1.016 -1.850 1.617; C 1.733 -0.814 0.969; C -1.475 -1.480 -1.217; C -2.067 -0.178 -1.080; C -0.134 -1.309 -1.640; C -1.083 0.790 -1.426; C 0.116 0.095 -1.772; H 3.358 2.461 -1.837; H 2.995 2.261 -3.578; H 2.388 3.718 -2.699; H 1.477 0.693 2.518; H 2.059 1.328 0.889; H 1.031 -2.855 1.189; H 0.865 -1.810 2.698; H 2.257 -1.001 0.026; H -1.977 -2.429 -1.049; H -3.097 0.028 -0.798; H 0.598 -2.089 -1.836; H -1.209 1.870 -1.436"}}}, "run_times": ["r²SCAN single point on a molecule, to choose its spin, in VASP (29 atoms): 57 s on 16 vCPUs (AMD EPYC).", "rev-vdW-DF2 relaxation of a crystal and its cell in VASP (116 atoms): 3,338 s on 16 vCPUs (AMD EPYC).", "single points on a crystal, up to r²SCAN+rVV10, in VASP (116 atoms): 1,253 s on 16 vCPUs (AMD EPYC).", "single points on a crystal, up to PBE0, in VASP (116 atoms): 8,978 s on 32 vCPUs (AMD EPYC).", "rev-vdW-DF2 single point on a molecule in its crystal's shape, in VASP (29 atoms): 98 s on 16 vCPUs (AMD EPYC).", "a search of a molecule's shapes, with the learned potential OrbMol-v2 (29 atoms): 396 s on 8 vCPUs (AMD EPYC).", "rev-vdW-DF2 relaxation of a molecule in VASP, 3 runs (29 atoms): 1,672 to 1,835 s each on 16 vCPUs (AMD EPYC, Intel Xeon).", "single points on a molecule, up to r²SCAN+rVV10, in VASP (29 atoms): 330 s on 16 vCPUs (AMD EPYC).", "single points on a molecule, up to PBE0, in VASP (29 atoms): 217 s on 16 vCPUs (Intel Xeon)."]}